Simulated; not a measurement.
{"formula": "SrLuCuS3", "space_group": "Cmcm", "property": "point defect", "of": {"defect": "Mg on Cu's site"}, "method": {"name": "HSE06 supercell at one k-point, with the atoms held where r²SCAN left them after a search in PBEsol, and corrected for its size", "program": "VASP 6.6.1, with our DFT code for the band gap and the permittivities, and pydefect 0.10.1 for the correction"}, "notes": ["Charges from +1 to −1 were calculated, in a supercell of 60 atoms whose images lie 10.0 Å apart. There, at one mean-value k-point, away from Γ, VASP relaxed ten defect structures with PBEsol, and then, with r²SCAN, the best at each charge that the defect held. A relaxation stops, often at its first step in the second functional, once it is predicted to gain under 4 meV more in the first or 8 meV in the second, and that gain is counted. One that runs out of steps may have up to 50 meV left. The size correction (after Kumagai and Oba) uses a static permittivity of 11.7 to 17.7 by axis.", "Only the nearest neighbours are listed, so longer bonds may be left out.", "A shallow level's depth isn't the hybrid's own, since the model takes its mass and permittivity from the study in r²SCAN.", "The remaining notes are on the crystal's structure and ground state.", "r²SCAN puts Cu's and Ag's filled d levels too high, so such a compound's gap is typically 0.6 to 1.1 eV too narrow, and can close."], "caution": "Some of these results are doubtful; see the notes after them.", "structure": {"cell": {"a": 3.889, "b": 12.977, "c": 10.01}, "sites": [["Sr", "4c", 0, 0.2518, 0.25], ["Lu", "4a", 0, 0, 0], ["Cu", "4c", 0, 0.5283, 0.25], ["S", "4c", 0, 0.9256, 0.25], ["S", "8f", 0, 0.3653, 0.5648]], "relaxed_in": "r²SCAN", "starting_structure": "a measured one from the Crystallography Open Database"}, "values": {"host_band_gap_eV": 2.27, "stable_charges": [1, 0], "transition_levels": [{"charges": "+1/0", "above_valence_band_eV": 2.23, "below_conduction_band_eV": 0.04, "kind": "shallow donor"}]}, "ground_state": {"method": "r²SCAN", "program": "our DFT code", "energy_above_hull_meV_per_atom": 0, "magnetic_order": "none"}, "notes_on_the_results": {"notes": ["VASP then ran HSE06 on two of the defect's structures and on the perfect cell, with the atoms held. Those are the states that were stable in r²SCAN or might become so, and the hybrid hasn't tested any other charge. The valence-band top is the perfect cell's highest level, moved by r²SCAN's step from its k-point to the true top, and the gap of 2.3 eV is HSE06's by our DFT code.", "As the Fermi level rises through the gap, the defect's charge goes from +1 to 0. (+1/0) is shallow: no deeper state of its electron was found, and a hydrogen-like model with a calculated band mass of 0.58 free-electron masses binds it by roughly 0.038 eV. No negative state was found to be stable in the gap.", "Counting from the valence-band top, the study from r²SCAN's energies, in the same gap, has (+1/0) shallow, about 0.038 eV from the conduction-band bottom by a hydrogen-like model.", "At a charge of +1, it has 4 S at 2.36 Å, where Cu had 4 S at 2.31 to 2.36 Å.", "In HSE06 some of the charge is in a band at a charge of 0, so that state is left out.", "At a charge of −1 the extra electrons spread widely from each of the search's usual starting structures that settled in PBEsol, whose conduction band lies too low. So four distorted starting structures were relaxed again at a k-point where that band lies 0.51 eV higher. None gave a settled structure with those electrons localised in the gap. A DX centre isn't ruled out.", "These further numbers aren't settled. A state at a charge of 0 isn't counted, since some of the charge is in a band. If it is counted, then by HSE06's own states, at +1 and 0, (+1/0) lies 0.12 eV inside the conduction band. The energy of so spread an electron depends on the cell. At its one k-point, the perfect crystal's lowest empty level lies 0.37 eV above the conduction-band bottom, and the electron gains up to 0.10 eV by exchange with itself.", "The remaining notes are on the crystal's structure and ground state.", "An estimate puts this formula's other structure higher. It rests on a stored DFT result in our DFT code's r²SCAN+rVV10, shifted by a fit to the scale of our DFT code's r²SCAN. Only the shift depends on a structure that a learned potential relaxed."], "on_the_method": {"known_error": "Twenty donors' levels were 0.13 eV from measured ones on average, but the eight deeper than 0.1 eV were 0.3 off and the worst 1.2."}}, "run_times": {"this_property": ["Our DFT code, r²SCAN single point (12 atoms, 48 k-points): 11 s on 4 vCPUs (Intel Xeon).", "Our DFT code, HSE06 single point (12 atoms, 48 k-points): 44 s on 16 vCPUs (AMD EPYC).", "Our DFT code, r²SCAN single point with band energies (12 atoms, 96 k-points, bands at 4 k-points): 18 s on 4 vCPUs (Intel Xeon).", "Our DFT code, r²SCAN DFPT Γ-point phonons, permittivity and Born charges with their ground state (12 atoms, 81 k-points, further k-points of its own for the field's response): 51 s on 16 vCPUs (AMD EPYC).", "pydefect, finite-size charge corrections, 10 runs: 2 to 3 s each on 4 vCPUs, summing to 21 s.", "Its runs, timed or not, include those on the perfect crystal, and the semilocal search for the defect's structures."]}}